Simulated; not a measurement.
{"material": "amorphous SiO₂/largely crystalline HfO₂ with an oxide layer of 75% Y and 25% B", "family": "dipole layers between amorphous silica and largely crystalline hafnia", "design": {"dopant": "Y", "codopant": "B", "share": 25}, "added_cations_1e14_per_cm2": {"B": 1.81, "Y": 5.44}, "method": "Learned potentials made this structure. NEP89 quenched the two films, and PET-MAD relaxed them, and then, with every mass set to 25 u, melted the middle of the stack at 5000 K, held it at 3200 K for 4.5 ps, cooled it to 1400 K in 9 ps and then to 100 K, and relaxed it. r²SCAN at 500 eV (PAW, Γ point, dipole correction) then relaxed it for up to 12 steps, towards 0.12 eV/Å. Atoms tagged 0 stayed where the potentials put them, and those tagged 2 moved as one body. The undoped stacks' and crystalline oxides' values were calculated beforehand in the DFT code, with the same PAW files. A threshold shift is the vacuum step of a blank, which is the same stack with a layer of HfO₂, less this stack's.", "check_against_measurements": "This method missed its check: for six elements, differences between mean shifts were 0.32 V off, where 0.25 was allowed and predicting no change gives 0.44. That supports a large change's direction, and not its size. The other quantities are unchecked. No measured shift was compared for B. Measured with Y alone, in other stacks: −0.14 V for 0.1 nm of its oxide, and −0.22 V for 0.7 nm (Zheng et al., IEEE Transactions on Electron Devices, 2022).", "limits": "There is no silicon channel, gate metal or fixed charge, and the layer was put at the interface by hand. The potentials have no explicit long-range electrostatics. PET-MAD's energies favour large dipoles more than r²SCAN's do, so it probably exaggerates differences between layers. The slab's free faces can set its gap. The melt's height is fixed by an assumed volume for each oxide, which the added thickness mostly repeats.", "note": "This is one small glass. Its step scatters from glass to glass by 0.6 to 1.2 V, depending on the layer, so only the mean of many is a prediction. A state's shares are as the DFT code divides it among the atoms, and another division would give other shares.", "zero_of_the_shifts": "The blank only adds HfO₂ to HfO₂, which should shift nothing, yet its vacuum step lies 0.26 ± 0.05 V from that of the stack with no layer, for an unknown cause. So the zero of these shifts is unsure by about that much, and those from the blank were mostly more negative than the measured ones.", "threshold_shift_of_all_cells_V": {"mean": -0.289, "standard_error": 0.069, "cells": 127, "mean_from_the_stack_with_no_layer": -0.021}, "r2SCAN": {"vacuum_step_hafnia_less_silica_eV": -0.636, "slab_gap_eV": 4.422, "highest_filled_state_shares": {"O": 0.94, "Si": 0.01, "Hf": 0.01, "Y": 0.02, "B": 0.02}, "lowest_empty_state_shares": {"O": 0.44, "Si": 0.01, "Hf": 0.53, "Y": 0.02, "B": 0.0}, "threshold_shift_V": -0.38, "largest_force_left_eV_per_angstrom": 0.094, "dopants": {"B": {"effective_coordination_number": 2.86, "oxygen_bond_angstrom": 1.367, "share_of_its_oxygens_on_Si": 0.17, "share_of_its_oxygens_on_Hf": 0.5}, "Y": {"effective_coordination_number": 5.34, "oxygen_bond_angstrom": 2.26, "share_of_its_oxygens_on_Si": 0.36, "share_of_its_oxygens_on_Hf": 0.61}}, "Si_O_Si_bridges": 42, "oxygens_on_one_Si": 12, "O_O_bonds": 0}, "structure_from_the_learned_potentials": {"cell_angstrom": [10.5, 10.5, 29.0], "elements": "O Si O O O Si Si Si Si O O Si O O O O Si O O O O O O Si O Si O O O O O Si O O O O Si O O Si O O Si O Si Si O O O Si Si Si Si O Si Si O Si O O O Si Si O O O O O O O O O O Hf O O O Hf Hf Hf O O O Hf O O O O Hf Hf Hf Hf O Hf Hf O O O O O Hf Hf O O O Hf Hf Hf O O O O O O O Hf O O O O O O O Hf O O Hf Hf Hf O O Hf O O O O Hf O O O O O O Hf O O Y O O Y O O B O O O B O Y O Y Y Y O", "tags": "10011101111111000001100011010111011110101011100001010001110100000111000122221112212121111111212211222121222122221112111221121212211122112211221211111111111111111111", "positions_angstrom": [[4.182, 0.999, 11.938], [4.524, 10.298, 5.84], [1.972, 4.996, 6.386], [3.255, 0.047, 9.791], [4.792, 6.045, 9.916], [1.318, 1.437, 13.699], [3.104, 3.962, 6.957], [1.864, 7.808, 11.79], [5.241, 2.14, 11.487], [0.788, 8.138, 10.564], [9.978, 7.954, 14.979], [8.716, 1.219, 13.161], [2.111, 2.816, 13.777], [7.311, 4.946, 10.958], [4.598, 0.019, 7.478], [3.506, 0.895, 5.177], [0.924, 6.164, 6.852], [7.426, 4.479, 6.234], [9.435, 8.549, 8.55], [7.232, 1.898, 16.816], [6.354, 1.249, 10.637], [1.912, 10.171, 6.782], [0.801, 6.593, 8.421], [9.848, 1.529, 6.185], [1.765, 0.534, 12.371], [1.042, 7.659, 14.693], [3.828, 8.836, 5.616], [8.46, 2.14, 11.83], [4.62, 3.964, 6.29], [3.092, 8.9, 11.696], [7.1, 6.731, 9.016], [10.364, 7.463, 9.412], [3.237, 8.404, 8.135], [5.742, 2.7, 12.895], [6.459, 7.328, 11.505], [10.218, 2.036, 16.655], [3.026, 0.003, 11.441], [7.57, 10.186, 7.434], [1.328, 6.043, 14.607], [2.565, 8.672, 6.66], [8.328, 10.309, 12.243], [9.697, 3.078, 6.591], [6.571, 5.789, 12.202], [1.072, 8.262, 13.156], [5.868, 7.283, 9.945], [2.15, 1.126, 6.06], [9.974, 0.565, 7.498], [9.91, 5.659, 6.468], [6.497, 2.114, 6.821], [4.701, 4.52, 9.348], [7.138, 0.727, 6.25], [7.881, 0.88, 10.969], [8.919, 4.444, 6.939], [8.658, 4.427, 8.558], [4.135, 9.626, 8.763], [8.084, 5.551, 9.635], [5.339, 8.761, 9.508], [0.009, 0.47, 16.415], [6.092, 4.233, 8.436], [10.197, 1.47, 13.62], [2.488, 2.455, 6.956], [8.942, 10.105, 8.316], [6.124, 3.7, 6.892], [1.508, 7.546, 6.178], [8.492, 1.073, 5.405], [9.36, 6.432, 10.178], [8.686, 0.324, 9.727], [2.357, 6.308, 11.886], [3.309, 4.565, 8.422], [6.03, 0.002, 5.304], [0.724, 1.404, 5.328], [4.633, 3.334, 10.5], [3.587, 2.764, 22.005], [5.337, 3.881, 22.286], [0.09, 5.291, 21.804], [5.33, 5.252, 23.755], [0.274, 7.094, 17.729], [7.087, 10.241, 19.675], [7.088, 5.345, 19.679], [7.09, 1.298, 23.396], [7.087, 0.041, 21.814], [8.384, 1.14, 19.095], [1.836, 0.001, 23.768], [6.364, 2.715, 14.797], [7.084, 8.015, 21.997], [5.271, 9.279, 20.157], [1.698, 6.639, 19.825], [5.449, 4.091, 15.977], [1.755, 8.247, 18.442], [3.742, 0.296, 19.675], [10.377, 5.653, 19.527], [1.802, 2.839, 18.715], [3.575, 5.292, 21.804], [8.812, 2.748, 18.011], [8.84, 3.879, 22.289], [8.834, 5.254, 23.756], [8.944, 9.428, 20.184], [3.288, 4.285, 18.035], [8.842, 0.002, 23.766], [5.337, 0.002, 23.769], [5.334, 9.132, 22.296], [3.58, 5.526, 19.67], [3.584, 0.04, 21.812], [1.613, 9.329, 20.121], [0.089, 2.764, 22.007], [3.58, 6.543, 23.39], [1.837, 3.882, 22.293], [0.028, 0.32, 19.761], [0.089, 0.042, 21.808], [0.083, 8.016, 22.0], [5.341, 2.444, 23.815], [1.829, 7.695, 23.819], [8.904, 4.226, 20.152], [5.449, 6.598, 19.407], [5.541, 1.172, 19.353], [3.588, 1.295, 23.396], [7.224, 4.054, 18.203], [8.582, 6.566, 19.036], [8.374, 5.953, 15.701], [1.84, 2.444, 23.823], [5.335, 7.692, 23.818], [0.407, 4.424, 18.005], [7.888, 3.958, 14.484], [7.082, 6.545, 23.385], [2.013, 1.31, 20.047], [7.08, 5.29, 21.8], [5.109, 7.975, 17.826], [8.835, 9.132, 22.292], [0.089, 1.293, 23.396], [5.215, 4.123, 20.082], [0.745, 10.252, 17.765], [6.866, 10.361, 16.025], [7.091, 2.766, 22.002], [8.83, 7.694, 23.817], [5.177, 1.162, 15.534], [1.992, 4.098, 20.223], [1.833, 9.132, 22.293], [3.582, 8.015, 22.006], [5.119, 9.219, 16.218], [3.321, 1.587, 17.871], [1.834, 5.252, 23.766], [8.838, 2.445, 23.823], [3.501, 9.424, 18.184], [0.083, 6.546, 23.389], [7.009, 9.135, 17.9], [7.733, 6.074, 13.378], [3.385, 10.5, 16.201], [9.134, 10.141, 16.3], [7.652, 1.119, 14.345], [1.919, 5.645, 16.676], [1.994, 8.279, 15.881], [3.747, 5.559, 15.385], [4.962, 5.402, 15.996], [10.454, 2.227, 19.209], [1.316, 0.543, 15.204], [3.28, 6.928, 17.99], [8.021, 5.292, 14.616], [5.2, 5.31, 12.811], [3.067, 4.929, 13.367], [7.388, 8.782, 14.935], [8.533, 8.211, 13.385], [5.309, 2.909, 17.985], [8.76, 7.705, 16.855], [5.596, 6.413, 16.653]]}, "structure_after_r2SCAN": {"cell_angstrom": [10.5, 10.5, 29.0], "elements": "O Si O O O Si Si Si Si O O Si O O O O Si O O O O O O Si O Si O O O O O Si O O O O Si O O Si O O Si O Si Si O O O Si Si Si Si O Si Si O Si O O O Si Si O O O O O O O O O O Hf O O O Hf Hf Hf O O O Hf O O O O Hf Hf Hf Hf O Hf Hf O O O O O Hf Hf O O O Hf Hf Hf O O O O O O O Hf O O O O O O O Hf O O Hf Hf Hf O O Hf O O O O Hf O O O O O O Hf O O Y O O Y O O B O O O B O Y O Y Y Y O", "tags": "10011101111111000001100011010111011110101011100001010001110100000111000122221112212121111111212211222121222122221112111221121212211122112211221211111111111111111111", "positions_angstrom": [[4.28, 1.06, 11.889], [4.524, 10.298, 5.84], [1.972, 4.996, 6.386], [3.28, 0.13, 9.721], [4.828, 6.099, 9.846], [1.414, 1.689, 13.504], [3.104, 3.962, 6.957], [1.919, 7.96, 11.649], [5.295, 2.231, 11.415], [0.846, 8.274, 10.429], [10.058, 8.187, 14.821], [8.838, 1.525, 12.985], [2.292, 3.013, 13.612], [7.361, 5.02, 10.934], [4.598, 0.019, 7.478], [3.506, 0.895, 5.177], [0.924, 6.164, 6.852], [7.426, 4.479, 6.234], [9.435, 8.549, 8.55], [7.322, 2.193, 16.579], [6.386, 1.354, 10.522], [1.912, 10.171, 6.782], [0.801, 6.593, 8.421], [9.848, 1.529, 6.185], [1.808, 0.747, 12.19], [1.106, 7.887, 14.496], [3.828, 8.836, 5.616], [8.516, 2.353, 11.604], [4.62, 3.964, 6.29], [3.151, 9.044, 11.646], [7.15, 6.749, 8.945], [10.39, 7.499, 9.388], [3.237, 8.404, 8.135], [5.863, 2.845, 12.752], [6.534, 7.427, 11.399], [10.304, 2.304, 16.377], [3.082, 0.138, 11.361], [7.57, 10.186, 7.434], [1.407, 6.278, 14.394], [2.565, 8.672, 6.66], [8.444, 10.549, 12.167], [9.697, 3.078, 6.591], [6.693, 5.931, 12.157], [1.046, 8.448, 12.946], [5.919, 7.319, 9.868], [2.15, 1.126, 6.06], [9.974, 0.565, 7.498], [9.91, 5.659, 6.468], [6.497, 2.114, 6.821], [4.707, 4.564, 9.32], [7.138, 0.727, 6.25], [7.915, 1.03, 10.871], [8.919, 4.444, 6.939], [8.658, 4.427, 8.558], [4.135, 9.626, 8.763], [8.132, 5.592, 9.613], [5.366, 8.792, 9.461], [0.09, 0.737, 16.165], [6.092, 4.233, 8.436], [10.316, 1.88, 13.372], [2.488, 2.455, 6.956], [8.942, 10.105, 8.316], [6.124, 3.7, 6.892], [1.508, 7.546, 6.178], [8.492, 1.073, 5.405], [9.401, 6.476, 10.175], [8.705, 0.36, 9.688], [2.442, 6.477, 11.726], [3.309, 4.565, 8.422], [6.03, 0.002, 5.304], [0.724, 1.404, 5.328], [4.606, 3.405, 10.475], [3.704, 3.056, 21.691], [5.454, 4.173, 21.972], [0.207, 5.583, 21.49], [5.447, 5.544, 23.441], [0.372, 7.367, 17.496], [7.197, 10.55, 19.383], [7.203, 5.645, 19.386], [7.206, 1.59, 23.082], [7.204, 0.333, 21.5], [8.484, 1.464, 18.846], [1.953, 0.293, 23.454], [6.507, 3.002, 14.646], [7.201, 8.307, 21.683], [5.375, 9.557, 19.822], [1.823, 6.934, 19.546], [5.577, 4.404, 15.74], [1.86, 8.54, 18.156], [3.827, 0.578, 19.371], [10.51, 5.937, 19.244], [1.915, 3.126, 18.428], [3.692, 5.584, 21.491], [8.921, 3.062, 17.752], [8.957, 4.171, 21.975], [8.95, 5.546, 23.442], [9.056, 9.723, 19.87], [3.41, 4.575, 17.76], [8.959, 0.294, 23.452], [5.454, 0.294, 23.455], [5.451, 9.424, 21.982], [3.699, 5.825, 19.38], [3.701, 0.332, 21.498], [1.758, 9.644, 19.823], [0.206, 3.056, 21.693], [3.697, 6.835, 23.076], [1.954, 4.174, 21.979], [0.132, 0.616, 19.469], [0.206, 0.334, 21.494], [0.2, 8.308, 21.686], [5.458, 2.736, 23.502], [1.946, 7.987, 23.506], [9.028, 4.501, 19.828], [5.566, 6.887, 19.131], [5.632, 1.461, 19.084], [3.705, 1.587, 23.082], [7.328, 4.358, 17.916], [8.69, 6.865, 18.782], [8.562, 6.126, 15.565], [1.957, 2.736, 23.509], [5.452, 7.984, 23.504], [0.532, 4.705, 17.717], [8.086, 4.17, 14.265], [7.199, 6.837, 23.071], [2.125, 1.624, 19.768], [7.197, 5.582, 21.486], [5.206, 8.291, 17.58], [8.952, 9.424, 21.978], [0.206, 1.585, 23.082], [5.333, 4.413, 19.783], [0.834, 10.524, 17.498], [6.983, 10.615, 15.767], [7.208, 3.057, 21.688], [8.947, 7.986, 23.503], [5.306, 1.436, 15.287], [2.083, 4.405, 19.918], [1.95, 9.424, 21.979], [3.699, 8.307, 21.692], [5.228, 9.493, 15.943], [3.425, 1.871, 17.578], [1.951, 5.544, 23.453], [8.955, 2.737, 23.509], [3.594, 9.721, 17.869], [0.2, 6.838, 23.076], [7.127, 9.429, 17.621], [7.89, 6.302, 13.256], [3.529, 10.812, 15.91], [9.22, 10.408, 16.055], [7.8, 1.411, 14.173], [2.027, 5.926, 16.448], [2.082, 8.516, 15.642], [3.847, 5.844, 15.184], [5.083, 5.712, 15.763], [10.572, 2.511, 18.904], [1.373, 0.765, 14.954], [3.401, 7.228, 17.729], [8.216, 5.498, 14.463], [5.34, 5.455, 12.794], [3.174, 5.124, 13.214], [7.508, 9.023, 14.698], [8.685, 8.434, 13.184], [5.412, 3.208, 17.755], [8.828, 7.951, 16.659], [5.725, 6.729, 16.398]]}, "run_times": ["melt and quench of 2 cells with the learned potential PET-MAD, 64 runs (164 atoms): 1,966 to 5,581 s each on 4 vCPUs (AMD EPYC, Intel Xeon).", "r²SCAN relaxation, 127 runs (164 atoms): 121 to 955 s each on 16 vCPUs (AMD EPYC, Intel Xeon).", "HSE06 single point, 4 runs (164 atoms): 541 to 671 s each on 16 vCPUs (AMD EPYC)."]}